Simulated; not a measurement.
{"fragment": "Al(C2H5)(acac)", "formula": "AlC7H12O2", "abbreviations": {"acac": "acetylacetonate, C5H7O2"}, "face": "Ni₂Al₃(10-11)", "about": "Part of a network of reactions for the thermal atomic layer deposition of Ni2Al3 on itself. The slab was cut from the crystal at rev-vdW-DF2's lattice (a = 4.023, c = 4.895 Å), and is 8.5 Å thick, with its lowest 56% of atoms held and Al outermost. In rev-vdW-DF2 it had the lowest surface energy of 27 endings of 9 low-index faces that aren't polar, each in its smallest cell, at chemical potentials midway between those of the film's equilibria with its two neighbouring solids. In rev-vdW-DF2's tests of this slab with Cl, CO and an adatom, a finer k-mesh than the energies' moved an energy of adsorption by up to 0.01 eV (0.9%), a wider cell (where the site was the same) by 0.01 eV (0.9%), and more held layers by 0.04 eV (2.9%), where the percentages are of those energies' mean size.", "method": "Plane-wave PAW DFT. rev-vdW-DF2 made the structures and vibrations, from starts that learned potentials proposed, and r²SCAN+rVV10, optB88-vdW and RPBE are single points on those structures. optB88-vdW is close kin to rev-vdW-DF2, so their agreement shows little, and RPBE has no dispersion, so it binds large fragments too weakly. A star marks what is adsorbed. Each fragment is alone in its cell on a clean face, where a film that grows is crowded and rough. Energies are electronic, with no zero-point energy unless they say so. The slab is Al96Ni48, with its lowest 80 atoms held, in a cell of 1.93 nm² by 27.5 Å, with a dipole correction. Its k-mesh is 2×2 shifted for structures and 3×3 for energies, which are extrapolated from a Gaussian smearing of 0.2 eV. Each energy had a search for lower electronic states. rev-vdW-DF2's also tested for a magnet, and the other methods have spin only where it found one. Free molecules and solids were relaxed in rev-vdW-DF2 too, in cells and meshes of their own, and each method has one cutoff for them and the slab. Atoms count as bonded within 1.22 times the sum of their covalent radii plus 0.1 Å, and hollows of different stacking aren't told apart. Wavenumbers are with the slab held still, so by the reduced mass the stretch of a bond to one of its atoms is too low, by up to about half where that atom is much the lighter.", "search": "The learned potential PET-MAD relaxed 112 starts, which were made by docking it at random sites. It then tried 96 changes to the lowest. Another learned potential relaxed 144 more starts. DFT relaxed 4 of the proposed structures.", "known_errors": ["Against 9 binding energies of H, O and small molecules on Ru, Rh and Ir, derived from measurements, the mean absolute error was 0.33 eV (29% of the mean size) in rev-vdW-DF2, 0.49 (43%) in r²SCAN+rVV10, 0.33 (29%) in optB88-vdW and 0.29 (25%) in RPBE. In rev-vdW-DF2, all of them were too strong. RPBE's error is mostly that of NH₃ and two alkanes, which it binds too weakly or not at all. In rev-vdW-DF2, 7 differences between them of over 0.2 eV (0.61 on average) were 25% off, and 100% had the right sign. So rev-vdW-DF2 missed our pass mark (0.2 eV and 25%, with differences under 50% off and 85% right in sign). Trends between faces are barely tested. No measured case had a halogen, a precursor or a large ligand, or was on Mo or a compound.", "In all 26 whole reactions that were checked against tabulated enthalpies (of metal halides, carbonyls and RuO₄), all four methods put the way from the gaseous precursor to the film too far uphill, by a mean 1.6 to 1.9 eV a molecule (47% to 57% of the mean size). Their spread doesn't show this error, and how it's shared among the steps is unknown.", "A random 75 early fragments were searched again, about three times as hard and from another seed. In rev-vdW-DF2 that found a state over 0.1 eV lower (3% of a mean formation energy) in 6 of them, by at most 0.8 eV. The larger ones among them had had about 50 to 65 starts on PET-MAD, where later ones have 112."], "first_starts_that_became_something_else_on_PET-MAD": {"Al(cyclo[C(CH3)(O)C(CH3)(O)CH])(C2H5)*": 2, "Al(acac)* + C2H5*": 2, "AlO(CH3CCC(CH3)O)(C2H5)* + H*": 1, "Al* + CH3CH2CH(C(CH3)(O))C(CH3)O*": 1}, "formation_energy_eV": {"reaction": "Al(solid) + 7 CH4(g) + 2 H2O(g) → Al(C2H5)(acac)* + 10 H2(g)", "rev-vdW-DF2": 2.55, "r²SCAN+rVV10": 3.2, "optB88-vdW": 2.07, "RPBE": 5.27, "range": "3.20 eV, 98% of their mean size (1.13 eV without RPBE)", "signs": "agree"}, "in_rev-vdW-DF2": {"bonded": "Al to 2 Al; C to 1 Al; O to 1 Al (×2)", "bonds_to_the_slab_Å": {"Al1–Al(s)": [2.74, 2.82], "C13–Al(s)": [2.14], "O14–Al(s)": [1.87], "O22–Al(s)": [1.9]}, "own_bonds_Å": {"Al1–C2": 1.97, "C2–C5": 1.54, "C9–C13": 1.52, "Al1–O14": 1.86, "C13–O14": 1.5, "C13–C15": 1.48, "C15–C17": 1.35, "C17–C18": 1.49, "Al1–O22": 1.92, "C17–O22": 1.42}, "bader_charge_e": -1.52, "bader_charges_e": {"Al1": 1.77, "C2": -0.65, "C5": 0.03, "C9": 0.03, "C13": -0.11, "O14": -1.44, "C15": -0.05, "C17": 0.36, "C18": 0.04, "O22": -1.44}, "work_function_eV": {"clean": 3.88, "with_it": 3.72}, "largest_move_of_a_slab_atom_Å": 0.45, "poses_and_their_eV_above_it_on_the_structures_mesh": [["Al to 2 Al; C to 1 Al; O to 1 Al (×2)", 0.0], ["Al to 2 Al; O to 1 Al (×2); C to 1 Al", 0.0], ["Al to 3 Al; C to 1 Al; O to 1 Al (×2)", 0.13], ["Al to 3 Al; O to 1 Al (×2); C to 1 Al", 0.14]], "structure_Å": "Al1 0.00 0.00 2.30; C2 -0.51 -0.20 4.20; H3 0.41 -0.16 4.81; H4 -1.12 0.67 4.50; C5 -1.27 -1.50 4.46; H6 -0.68 -2.39 4.19; H7 -2.20 -1.55 3.87; H8 -1.55 -1.62 5.52; C9 2.87 2.50 3.08; H10 2.57 3.45 2.60; H11 2.26 2.38 4.00; H12 3.92 2.59 3.38; C13 2.69 1.33 2.13; O14 1.24 1.28 1.77; C15 3.08 0.05 2.77; H16 3.98 0.11 3.40; C17 2.47 -1.15 2.72; C18 2.85 -2.36 3.51; H19 2.98 -3.23 2.85; H20 3.79 -2.19 4.07; H21 2.05 -2.61 4.23; O22 1.31 -1.35 1.94; Al(s) -1.70 0.47 0.21; Al(s) 0.85 1.28 -0.06; Al(s) 3.71 1.57 0.26; Al(s) 1.66 -1.72 0.11"}, "run_times": ["a search for a fragment's poses with the learned potential PET-MAD (166 atoms): 1,674 s on 16 vCPUs (AMD EPYC).", "relaxations with a learned potential, and not DFT (166 atoms): 46 s on one shared H100.", "rev-vdW-DF2 relaxation of a slab, 5 runs (144 to 166 atoms): 128 to 1,338 s each on 16 vCPUs (AMD EPYC, Intel Xeon).", "rev-vdW-DF2 single point on a slab, with a search for lower electronic states, 2 runs (144 atoms): 99 to 707 s each on 16 vCPUs (AMD EPYC, Intel Xeon).", "r²SCAN+rVV10 single point on a slab, with a search for lower electronic states, 2 runs (144 to 166 atoms): 380 to 844 s each on 16 vCPUs (Intel Xeon).", "optB88-vdW single point on a slab, with a search for lower electronic states, 2 runs (144 to 166 atoms): 102 to 143 s each on 16 vCPUs (AMD EPYC).", "RPBE single point on a slab, with a search for lower electronic states, 2 runs (144 to 166 atoms): 76 to 124 s each on 16 vCPUs (AMD EPYC).", "a run of the DFT code that needed more memory (166 atoms): 339 s on 16 vCPUs (AMD EPYC).", "rev-vdW-DF2 single point on a slab, with a search for lower electronic states (166 atoms): 945 s on 32 vCPUs (Intel Xeon).", "rev-vdW-DF2 force constants of an adsorbate by finite differences in the DFT code, 4 runs (166 atoms): 1,094 to 2,797 s each on 16 vCPUs (AMD EPYC, Intel Xeon)."]}